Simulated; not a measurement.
{"formula": "Ba5Ga4Se10", "space_group": "Fmm2", "property": "piezoelectric response", "method": {"name": "r²SCAN+rVV10, from the Berry phases and stresses of strained cells, the Born charges and the vibrations at Γ, at 0 K, with the response to a field in r²SCAN", "program": "dft", "known_error": "In our tests of r²SCAN on three crystals like wurtzite, d₃₃ was 2 to 20% from the measured one, and a soft crystal's coefficients, or those whose electrons' and atoms' parts largely cancel, can be much further off."}, "notes": ["The coefficients are the independent ones of one domain, in Voigt's notation, with x along a and y in the plane of a and b. e is for a held strain, and d for a free crystal. Both change sign in the inverted crystal.", "The remaining notes are on the crystal's structure and ground state.", "The gap in r²SCAN+rVV10 is typically 20 to 30% too narrow, by our tests."], "structure": {"cell": {"a": 12.485, "b": 14.039, "c": 12.271}, "sites": [["Ba", "4a", 0, 0, 0], ["Ba", "8b", 0.25, 0.25, 0.099], ["Ba", "8d", 0.1443, 0, 0.3519], ["Ga", "8c", 0, 0.2509, 0.3438], ["Ga", "8d", 0.098, 0, 0.716], ["Se", "8c", 0, 0.1472, 0.1922], ["Se", "8c", 0, 0.1534, 0.4996], ["Se", "8d", 0.2465, 0, 0.5972], ["Se", "16e", 0.1524, 0.1416, 0.8372]], "relaxed_in": "r²SCAN+rVV10", "starting_structure": "a calculated one from the Materials Project"}, "values": {"largest_longitudinal_e_C_per_m2": 0.59, "largest_longitudinal_d_pC_per_N": 13.2, "largest_shear_d_pC_per_N": 13.0, "size_of_hydrostatic_d_pC_per_N": 9.0, "largest_longitudinal_g_mV_m_per_N": 105, "largest_thickness_coupling_k2_percent": 5.4, "largest_shear_thickness_coupling_k2_percent": 2.5, "largest_clamped_film_e31f_C_per_m2": 0.27, "largest_harvesting_figure_GPa": 0.52, "e_C_per_m2": {"e15": -0.06, "e24": 0.24, "e31": 0.03, "e32": 0.16, "e33": 0.59}, "d_pC_per_N": {"d15": -3.1, "d24": 8.6, "d31": -2.9, "d32": -1.3, "d33": 13.2}, "elastic_constants_GPa": {"C11": 70.0, "C12": 28.9, "C13": 20.2, "C22": 76.5, "C23": 25.8, "C33": 51.9, "C44": 28.2, "C55": 19.1, "C66": 30.0}}, "ground_state": {"method": "r²SCAN+rVV10", "program": "dft", "energy_above_hull_meV_per_atom": 2, "magnetic_order": "none"}, "notes_on_the_results": {"notes": ["The longitudinal e is largest in size along c, at +0.59 C/m². Of that, +0.02 comes from the electrons with the atoms held, and +0.57 from the atoms' shifts.", "A plate's most nearly longitudinal thickness vibration has a coupling k² of up to 5.4%, with the plate's normal along c. Along it, the static permittivity with the cell held is 13.4, and the stiffness against stretching is 52 GPa. A shear thickness vibration's k² is up to 2.5%, with the normal along (x, y, z) = (0.53, 0.00, 0.85). Its motion is along (x, y, z) = (0.80, 0.00, −0.60), with an e of 0.26 C/m² in size and a stiffness at zero field of 19.8 GPa. The static permittivity along that normal is 14.3.", "In a film that its substrate holds in the plane, the transverse coefficient e₃₁,f, which is the charge on its faces for a stretch in the plane, is up to 0.27 C/m² in size, with the film's normal along (x, y, z) = (0.84, 0.00, 0.55). With that normal, e₃₁,f is +0.27 C/m² for a stretch along (x, y, z) = (−0.55, 0.00, 0.84), against +0.06 for one across that. Of the +0.27, −0.05 comes from the electrons with the atoms held, and +0.32 from the atoms' shifts. The harvesting figure e₃₁,f²/ε is up to 0.52 GPa, with the normal along (x, y, z) = (0.83, 0.00, 0.56), where the film's relative permittivity is 15.9.", "In size, the largest longitudinal d is 13.2 pC/N, along c. The largest voltage coefficient g of a plate with electrodes on its faces, which is d over the free crystal's permittivity, both along its normal, is 105 mV m/N, along c. The largest shear coefficient of any cut is 13.0 pC/N in size, with the field along (x, y, z) = (0.55, 0.00, 0.83), and the shear in a plane that contains the field. The hydrostatic coefficient, which is the polarisation that an equal pressure on all sides gives, is 9.0 pC/N in size. For a field along the polar axis, in whichever sense gives the larger result, the least of the three principal strain coefficients is −2.9 pC/N."]}, "run_times": {"this_property": ["r²SCAN+rVV10 finite-difference Γ-point phonons with their ground state (19 atoms, 3×3×3 k-mesh): 2.4 min on 16 vCPUs (AMD EPYC).", "r²SCAN DFPT permittivity and Born charges with their ground state (19 atoms, 3×3×3 k-mesh, further k-points of its own for the field's response): 37 s on 16 vCPUs (AMD EPYC).", "r²SCAN+rVV10 single point with Berry-phase polarisation, 7 runs (19 atoms, 3×3×3 k-mesh): 59 to 78 s each on 4 vCPUs (Intel Xeon), summing to 8.1 min.", "Together these used 80 vCPU-minutes."]}}